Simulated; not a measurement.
{"formula": "Ba5Rh2Ag", "space_group": "I4/mcm", "property": "orbital make-up of the electronic states", "method": {"name": "r²SCAN, with Löwdin's projections of the states", "program": "our DFT code", "known_error": "In our tests on 61 crystals, our DFT code and VASP agreed within 0.05 eV on a centre and 1 point on a share nine times in ten, but another choice of orbitals often changes a share by 10 to 60% of itself, and typically moves a centre by 0.1 eV, or by 0.3 for an early metal's d and 0.7 for a metal's p."}, "notes": ["Our DFT code projects the states on free atoms' orbitals, made orthogonal by Löwdin's method, and our own script averages over energy, so counts and shares are approximate.", "A shell's centre is the mean energy of the middle 80% of its filled states, over all its element's atoms, and its marks are the means around their 10% and 90% points. Its count includes its share of the bonds, so a formally empty shell has one too.", "Energies are from the Fermi level, and states are counted down to −12 eV, or −17 for Ba 5p. A shell may have gaps between its marks, so its centre is a mean and needn't be a level. Weight in a distant band can pull a mark far out, and the centre too.", "Densities of states are of both spins, and are converged to about 5%, except beside narrow peaks and in dips. Those at the Fermi level are averaged over about 0.1 eV, so beside a steep edge they take in its tail.", "The rest of the states lies in shells that aren't named, such as most elements' outer s, or in no orbital, as between the atoms. Most metals' empty p shells aren't projected on, so their neighbours' counts and shares take in part of that weight.", "The empty d shell of Ba is projected on for the shares, and not for the counts.", "The d shell of Ba is wide enough to take in part of the neighbours' states, so its weight at the Fermi level can be too high.", "These states are calculated without spin–orbit coupling, which would split Ba 5p."], "values": {"filled_shells": {"Ba 5p": {"electrons_per_atom": 6.0, "centre_eV": -14.05, "lower_mark_eV": -14.6, "upper_mark_eV": -13.7}, "Rh 4d": {"electrons_per_atom": 9.0, "centre_eV": -1.66, "lower_mark_eV": -2.1, "upper_mark_eV": -1.1}, "Ag 4d": {"electrons_per_atom": 9.9, "centre_eV": -4.75, "lower_mark_eV": -4.8, "upper_mark_eV": -4.7}}, "states_at_the_fermi_level_per_eV_per_atom": 0.81, "mean_states_per_eV_per_atom_in_ranges_from_the_fermi_level": {"−1.5 to 0 eV": 0.89, "−0.3 to 0 eV": 0.53, "0 to 0.3 eV": 0.69, "0 to 1.5 eV": 0.95}, "shares_at_the_fermi_level_percent": {"Ba 5d": 62, "Rh 4d": 10, "the rest": 28}, "states_at_the_fermi_level_per_eV_per_atom_of_its_element": {"Ba 5d": 0.81, "Rh 4d": 0.31, "Ag 4d": 0.021}}, "structure": {"cell": {"a": 8.514, "c": 15.618}, "sites": [["Ba", "4c", 0, 0, 0], ["Ba", "16l", 0.1638, 0.6638, 0.1287], ["Rh", "8h", 0.3663, 0.8663, 0], ["Ag", "4a", 0, 0, 0.25]], "relaxed_in": "r²SCAN", "starting_structure": "a calculated one from the Alexandria database"}, "ground_state": {"method": "r²SCAN", "program": "our DFT code", "energy_above_hull_meV_per_atom": 13, "magnetic_order": "none"}, "notes_on_the_results": {"notes": ["Within 1.5 eV of the Fermi level the density of states, per eV and atom and averaged over about 0.1 eV, is highest (2.33) at −1.30 eV. It stays above half of that from −2.18 to −1.18 eV, which reaches beyond those 1.5 eV. Within 1.5 eV of the Fermi level it is lowest (0.39) at −0.65 eV."]}, "run_times": {"this_property": ["Our DFT code, r²SCAN single point with density of states, 2 runs (16 atoms, 5×5×5 k-mesh, 9×9×9 k-mesh for the density of states): 48 to 49 s each on 16 vCPUs (AMD EPYC).", "Of these, the runs added for the analysis of the shells (methods run: r²SCAN) used 13 vCPU-minutes.", "Of these, the runs added for the analysis of the Fermi level (methods run: r²SCAN) used 13 vCPU-minutes.", "A calculation may also rest on runs that weren't added for it."]}}